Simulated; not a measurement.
{"step": "TiCpCl3* → TiCl3* + (Cp)*", "covered_by": "Al*, 24 in the cell, or 17.5 a nm²", "abbreviations": {"Cp": "cyclopentadienyl, C5H5"}, "face": "γ-TiAl(110)", "about": "Part of a network of reactions for the thermal atomic layer deposition of TiAl on itself. The slab was cut from the crystal at rev-vdW-DF2's lattice (a = 2.808, c = 4.064 Å), and is 8.4 Å thick, with its lowest 57% of atoms held and Al outermost. Its indices are those of the usual four-atom cell, whose a is √2 times that one. In rev-vdW-DF2 it had the lowest surface energy, by only 1 to 3%, of 8 endings of 5 low-index faces that aren't polar, each in its smallest cell, at chemical potentials midway between those of the film's equilibria with its two neighbouring solids. In rev-vdW-DF2's tests of this slab with Cl, CO and an adatom, a finer k-mesh than the energies' moved an energy of adsorption by up to 0.02 eV (1.3%), a wider cell (where the site was the same) by 0.02 eV (1.4%), and more held layers by 0.09 eV (6.0%), where the percentages are of those energies' mean size. The film is taken to be this form of the crystal, though it may grow in another, or be amorphous. The clean slab has no moment in rev-vdW-DF2, but r²SCAN+rVV10 has a magnetic state that is 5 meV an atom lower, which isn't used.", "method": "Plane-wave PAW DFT in our DFT code. rev-vdW-DF2 made the structures and vibrations, from starts that learned potentials proposed, and r²SCAN+rVV10, optB88-vdW and RPBE are single points on those structures. optB88-vdW is close kin to rev-vdW-DF2, so their agreement shows little. RPBE has no dispersion, so it binds large fragments too weakly, to the slab and to each other. A star marks what is adsorbed. Energies are electronic, with no zero-point energy unless they say so. PET-MAD ran with D3 dispersion. The slab is Al48Ti36, with its lowest 48 atoms held, in a cell of 1.37 nm² by 30 Å, with a dipole correction. Its k-mesh is 2×2 shifted for structures and 3×3 for energies, which are extrapolated from a Gaussian smearing of 0.2 eV. Each energy had a search for lower electronic states. rev-vdW-DF2's also tested for a magnet, and the other methods have spin only where it found one. In a bond or a structure the slab's atoms are marked (s) and the layer's (l), and z is from the slab's highest atom under the layer alone. Atoms count as bonded within 1.22 times the sum of their covalent radii plus 0.1 Å, and hollows of different stacking aren't told apart. Wavenumbers are with the slab held still, so by the reduced mass the stretch of a bond to one of its atoms is too low, by up to about half where that atom is much the lighter. The layer is held still too, so the stretch of a heavy atom's bond to one of its light atoms can be several times too low. The layer serves as the surface. Its atoms stay near their places in the lowest arrangement found in which all touch the slab, and none of the slab's moves by over about 1.8 Å. Each energy is taken against that layer alone. Whatever the equation names is added to the whole layer. Whether such a layer would form, or last at a process's temperature, isn't tested here. Each reactant and product is at its lowest found, in a cell of its own with the whole layer.", "the_layer_alone_in_rev-vdW-DF2": {"copies_by_their_bonds": {"Al to 4 Al and 1 Ti": 12, "Al to 1 Al": 12}, "contacts_of_bonding_length_between_copies": {"Al–Al": 72}}, "search": "The learned potential PET-MAD began 64 scans, and refined the lowest. DFT tried 2 of its lowest paths, and a lower one may exist. Moves between sites are taken to be faster than the step.", "known_errors": ["Against 15 barriers of small molecules on Ru, Rh, Ir and NiAl, derived from measurements (three are those of functionals that match molecular beams, one of them RPBE), the mean absolute error was 0.41 eV (46% of the mean size) in rev-vdW-DF2, 0.50 (55%) in r²SCAN+rVV10, 0.35 (39%) in optB88-vdW and 0.16 (18%) in RPBE. On average rev-vdW-DF2 put the 7 from the gas 0.56 eV (77%) too low, the 5 splittings on the surface 0.29 eV (31%) too low and the 3 recombinations 0.28 eV (22%) too high. In rev-vdW-DF2, 29 differences between them of over 0.2 eV (0.87 on average) were 58% off, and 86% had the right sign. So rev-vdW-DF2 missed our pass mark (0.2 eV and 25%, with differences under 50% off and 85% right in sign). RPBE met it. Trends between faces are barely tested. No measured case had a halogen, a precursor or a large ligand, or was on Mo or a silicide.", "In all 26 whole reactions that were checked against tabulated enthalpies (of metal halides, carbonyls and RuO₄), all four methods put the way from the gaseous precursor to the film too far uphill, by a mean 1.6 to 1.9 eV a molecule (47% to 57% of the mean size). Their spread doesn't show this error, and how it's shared among the steps is unknown.", "That check is of clean faces. Among spectators only two values were checked, water's binding among O on Ru and CO's barrier to burning among O on Rh (with 0.44 of a layer, against the measured 0.5), and the mean absolute error was 0.18 eV (20% of the mean size) in rev-vdW-DF2, 0.33 (37%) in r²SCAN+rVV10, 0.18 (21%) in optB88-vdW and 0.27 (30%) in RPBE. These are too few for a pass.", "A lower arrangement may exist. A fragment that is no step's reactant has seldom had such a start.", "Of 161 random states and tops on covered faces, a search twice as long from another seed found one lower by over 0.1 eV for 29 (18%), by 1.12 eV at most, and only a higher one for 25. It found one for 1 of the 2 that had none.", "In 14 random cases with no spin in the narrower cells, VASP's r²SCAN+rVV10 gave the saddles' heights over their two ends within 0.008 eV of this program's on average (1.0% of their mean size), and 0.04 eV at worst."], "outcome": "The top is a saddle that was converged on DFT's forces, with a negative curvature along its mode. DFT relaxations from its two sides gave the structures before and after it. Those could stop at 0.05 eV/Å, so either may be a shelf and no true minimum. It's the highest point of a path of several stages, not all of which DFT followed. The reactants are still whole on both sides of this saddle, so it only changes how they're bound. ", "top_above_the_reactants_eV": {"covered": {"rev-vdW-DF2": 1.07, "r²SCAN+rVV10": 1.06, "optB88-vdW": 1.1, "RPBE": 1.14, "range": "0.08 eV, 7% of their mean size (0.04 eV without RPBE)"}, "clean": {"rev-vdW-DF2": 1.01, "r²SCAN+rVV10": 1.1, "optB88-vdW": 1.12, "RPBE": 1.66}}, "top_above_the_free_molecule_eV": {"covered": {"rev-vdW-DF2": -0.15, "r²SCAN+rVV10": -0.22, "optB88-vdW": -0.23, "RPBE": 1.19, "range": "1.42 eV, 317% of their mean size (0.08 eV without RPBE)", "signs": "differ, but only by RPBE's"}, "clean": {"rev-vdW-DF2": 0.08, "r²SCAN+rVV10": 0.19, "optB88-vdW": 0.04, "RPBE": 1.45}}, "rise_of_the_top_from_the_clean_face_eV": {"rev-vdW-DF2": -0.23, "r²SCAN+rVV10": -0.41, "optB88-vdW": -0.27, "RPBE": -0.26, "range": "0.18 eV, 62% of their mean size (0.18 eV without RPBE)", "signs": "agree"}, "rates": {"about": "By transition-state theory, at kT/h over the highest in free energy of the top and the two sides, with no tunnelling, diffusion or count of equivalent paths. Where two fragments meet, a constant is per site, and is to be multiplied by both coverages. The adsorbate's atoms vibrate harmonically on a rigid slab, with imaginary modes and those under 50 cm⁻¹ raised to that, which understates the entropy of what is loosely bound. They leave out the layer's own vibrations and the entropy of its arrangements. The products apart have no energy here, so no rise to them is counted.", "°C": [200, 300, 400], "forward": {"rev-vdW-DF2_zero_point_change_to_the_top_eV": -0.06, "rev-vdW-DF2_prefactor_over_the_top_at_300_°C_per_s": "4.6e+12", "log10_rate_constant_per_s": {"rev-vdW-DF2": [1.9, 3.8, 5.2], "r²SCAN+rVV10": [2.0, 3.9, 5.2], "optB88-vdW": [1.6, 3.5, 4.9], "RPBE": [1.2, 3.2, 4.7], "range": [0.8, 0.7, 0.5], "range_without_RPBE": [0.4, 0.4, 0.3]}}, "from_the_gas": {"about": "Of an ideal gas that is trapped at every collision, and then either leaves or takes this step, on 15 sites a nm².", "collisions_per_site_and_s_at_10_Pa": [5500.0, 5000.0, 4600.0], "log10_chance_per_collision": {"rev-vdW-DF2": [-3.5, -3.7, -3.8], "r²SCAN+rVV10": [-2.7, -3.0, -3.2], "optB88-vdW": [-2.6, -2.9, -3.1], "RPBE": [-17.8, -15.4, -13.8], "range": [15.2, 12.5, 10.7], "range_without_RPBE": [0.9, 0.8, 0.7]}}}, "in_rev-vdW-DF2": {"apart": {"TiCpCl3*": "Ti to 1 Al; Cl to 1 Al (×3)"}, "along_the_path": {"before": {"eV_against_the_top_on_the_structures_mesh": -1.06, "parting_Ti1–C4_Å": 2.32, "bonded": "Ti to 1 Al; Cl to 1 Al (×3)"}, "top": {"eV_against_the_top_on_the_structures_mesh": 0.0, "parting_Ti1–C4_Å": 2.35, "bonded": "Ti to 5 Al; Cl to 1 Al (×3)"}, "after": {"eV_against_the_top_on_the_structures_mesh": -0.61, "parting_Ti1–C4_Å": 2.14, "bonded": "Ti to 5 Al; C to 1 Al (×2); Cl to 1 Al (×3)"}}, "at_the_top": {"bonds_to_the_slab_Å": {"Ti1–Al(l)": [2.74, 2.95, 2.98, 3.15, 3.25], "Cl12–Al(l)": [2.25], "Cl13–Al(l)": [2.27], "Cl14–Al(l)": [2.29]}, "own_bonds_Å": {"Ti1–C2": 2.5, "Ti1–C4": 2.35, "C2–C4": 1.45, "C4–C6": 1.41, "C6–C8": 1.41, "C2–C10": 1.44, "C8–C10": 1.4, "Ti1–Cl12": 2.52, "Ti1–Cl13": 2.52, "Ti1–Cl14": 2.52}, "bader_charge_e": -1.5, "bader_charges_e": {"Ti1": 1.34, "C2": -0.27, "C4": -0.22, "C6": -0.03, "C8": -0.04, "C10": -0.07, "Cl12": -0.81, "Cl13": -0.8, "Cl14": -0.8}, "work_function_eV": {"the_layer_alone": 4.44, "with_it": 4.36}, "moment_of_the_cell_μB": 0.64, "wavenumbers_cm-1": "55i 41 48 55 75 108 116 121 131 158 160 176 201 221 248 268 276 291 576 579 676 727 773 807 813 825 888 985 999 1052 1059 1110 1238 1309 1333 1404 1445 3080 3094 3103 3121 3136", "structure_Å": "Ti1 0.00 0.00 4.51; C2 1.90 -1.12 5.69; H3 2.79 -0.55 5.44; C4 0.87 -0.64 6.59; H5 0.81 0.37 7.00; C6 0.26 -1.77 7.18; H7 -0.58 -1.74 7.88; C8 0.88 -2.94 6.69; H9 0.60 -3.96 6.93; C10 1.89 -2.55 5.81; H11 2.60 -3.22 5.32; Cl12 -1.83 -1.68 4.96; Cl13 1.52 1.95 5.03; Cl14 -1.84 1.60 5.11; Al(l) 1.74 -1.32 2.87; Al(l) -2.26 -1.35 2.77; Al(l) 1.76 1.63 2.79; Al(l) -2.23 1.68 2.86; Al(l) -0.27 0.16 1.55"}}, "notes": ["TiCpCl3* is bound differently on the clean face (Cl to 1 Al (×2)), so the two faces' values are of unlike states.", "On the clean face, the saddle's mode hardly changes the reacting Ti–C distance, so it's mainly another motion, such as a turn, a slide or an approach to the slab."], "doubts": ["Some of these results are doubtful; see the notes after them."], "notes_on_the_results": {"doubts": ["TiCpCl3* has a moment, but r²SCAN+rVV10 would make the whole slab a magnet. So that method ran without spin, and its energy includes rev-vdW-DF2's change with spin, of -0.07 eV.", "In rev-vdW-DF2 2 of 5 starts of TiCpCl3* didn't stay as they were. The lowest of those became TiCpCl2* + Cl*, 0.55 eV below the given state, which may be short-lived.", "TiCpCl3* on the clean face has a moment, but r²SCAN+rVV10 would make the whole slab a magnet. So that method ran without spin, and its energy includes rev-vdW-DF2's change with spin, of -0.10 eV.", "TiCpCl3* on the clean face has a moment in RPBE that differs from rev-vdW-DF2's by over 2 μB, so that energy may include the slab's own magnetism.", "The top has a moment, but r²SCAN+rVV10 would make the whole slab a magnet. So that method ran without spin, and its energy includes rev-vdW-DF2's change with spin, of -0.02 eV.", "The clean face's top has a moment, but r²SCAN+rVV10 would make the whole slab a magnet. So that method ran without spin, and its energy includes rev-vdW-DF2's change with spin, of -0.01 eV.", "The clean face's top has a moment in RPBE that differs from rev-vdW-DF2's by over 2 μB, so that energy may include the slab's own magnetism."]}, "run_times": ["a search for a fragment's layers with the learned potential PET-MAD (114 atoms): 3,559 s on 16 vCPUs (AMD EPYC).", "anneals by molecular dynamics, and relaxations with a learned potential, and not DFT (108 atoms): 106 s on one shared H100.", "relaxations with a learned potential, and not DFT (108 atoms): 1 s on one shared H100.", "rev-vdW-DF2 relaxation of a slab in our DFT code, 2 runs (108 atoms): 40 to 195 s each on 16 vCPUs (AMD EPYC, Intel Xeon).", "rev-vdW-DF2 single point on a slab in our DFT code, with a search for lower electronic states, 4 runs (108 to 122 atoms): 25 to 504 s each on 16 vCPUs (AMD EPYC, Intel Xeon).", "a search for a fragment's poses with the learned potential PET-MAD (122 atoms): 2,998 s on 16 vCPUs (Intel Xeon).", "a search for a step's saddles with the learned potential PET-MAD (122 atoms): 5,414 s on 16 vCPUs (AMD EPYC).", "rev-vdW-DF2 search for a saddle and its ends in our DFT code, with the learned potential PET-MAD choosing the steps (122 atoms): 32,619 s on 16 vCPUs (Intel Xeon).", "r²SCAN+rVV10 single point on a slab in our DFT code, with a search for lower electronic states, 2 runs (108 to 122 atoms): 521 to 695 s each on 16 vCPUs (Intel Xeon).", "optB88-vdW single point on a slab in our DFT code, with a search for lower electronic states (108 atoms): 95 s on 16 vCPUs (Intel Xeon).", "RPBE single point on a slab in our DFT code, with a search for lower electronic states (108 atoms): 35 s on 16 vCPUs (AMD EPYC).", "rev-vdW-DF2 single point on a slab in our DFT code, with a search for lower electronic states (122 atoms): 201 s on 32 vCPUs (AMD EPYC).", "optB88-vdW single point on a slab in our DFT code, with a search for lower electronic states (122 atoms): 176 s on 32 vCPUs (AMD EPYC).", "RPBE single point on a slab in our DFT code, with a search for lower electronic states (122 atoms): 235 s on 32 vCPUs (Intel Xeon).", "rev-vdW-DF2 force constants of an adsorbate by finite differences in our DFT code, 3 runs (122 atoms): 1,237 to 3,152 s each on 16 vCPUs (Intel Xeon)."]}